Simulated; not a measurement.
{"formula": "Zr6Co16Si7", "space_group": "Fm-3m", "property": "orbital make-up of the electronic states", "method": {"name": "r²SCAN, with Löwdin's projections of the states", "program": "our DFT code", "known_error": "In our tests on 61 crystals, our DFT code and VASP agreed within 0.05 eV on a centre and 1 point on a share nine times in ten, but another choice of orbitals often changes a share by 10 to 60% of itself, and typically moves a centre by 0.1 eV, or by 0.3 for an early metal's d and 0.7 for a metal's p."}, "notes": ["Our DFT code projects the states on free atoms' orbitals, made orthogonal by Löwdin's method, and our own script averages over energy, so counts and shares are approximate.", "A shell's centre is the mean energy of the middle 80% of its filled states, over all its element's atoms, and its marks are the means around their 10% and 90% points. Its count includes its share of the bonds, so a formally empty shell has one too.", "Energies are from the Fermi level, and states are counted down to −12 eV, or −17 for Zr 4d and Si 3p. A shell may have gaps between its marks, so its centre is a mean and needn't be a level. Weight in a distant band can pull a mark far out, and the centre too.", "Densities of states are of both spins, and are converged to about 5%, except beside narrow peaks and in dips. Those at the Fermi level are averaged over about 0.1 eV, so beside a steep edge they take in its tail.", "The rest of the states lies in shells that aren't named, such as most elements' outer s, or in no orbital, as between the atoms. Most metals' empty p shells aren't projected on, so their neighbours' counts and shares take in part of that weight.", "The remaining notes are on the crystal's structure and ground state.", "r²SCAN can give a metal moments that are too large, or that the real one lacks, and can choose the wrong order."], "structure": {"cell": {"a": 11.376}, "sites": [["Zr", "24e", 0.291, 0, 0], ["Co", "32f", 0.12, 0.12, 0.12], ["Co", "32f", 0.3265, 0.3265, 0.3265], ["Si", "4a", 0, 0, 0], ["Si", "24d", 0, 0.25, 0.25]], "relaxed_in": "r²SCAN", "starting_structure": "a calculated one from the Materials Project"}, "values": {"filled_shells": {"Zr 4d": {"electrons_per_atom": 3.1, "centre_eV": -2.36, "lower_mark_eV": -6.0, "upper_mark_eV": -0.5}, "Co 3d": {"electrons_per_atom": 7.9, "centre_eV": -2.13, "lower_mark_eV": -4.3, "upper_mark_eV": -0.6}, "Si 3p": {"electrons_per_atom": 3.2, "centre_eV": -4.17, "lower_mark_eV": -6.2, "upper_mark_eV": -1.3}}, "states_at_the_fermi_level_per_eV_per_atom": 0.43, "mean_states_per_eV_per_atom_in_ranges_from_the_fermi_level": {"−1.5 to 0 eV": 1.23, "−0.3 to 0 eV": 0.61, "0 to 0.3 eV": 0.28, "0 to 1.5 eV": 0.63}, "shares_at_the_fermi_level_percent": {"Co 3d": 56, "Zr 4d": 19, "Si 3p": 11, "the rest": 14}, "states_at_the_fermi_level_per_eV_per_atom_of_its_element": {"Zr 4d": 0.39, "Co 3d": 0.44, "Si 3p": 0.2}}, "ground_state": {"method": "r²SCAN", "program": "our DFT code", "energy_above_hull_meV_per_atom": 0, "magnetic_order": "antiferromagnetic"}, "notes_on_the_results": {"notes": ["Within 1.5 eV of the Fermi level the density of states, per eV and atom and averaged over about 0.1 eV, is highest (1.80) at the lower end of that range. Within 1.5 eV of the Fermi level it is lowest (0.28) at +0.20 eV."]}, "run_times": {"this_property": ["Our DFT code, r²SCAN single point with density of states (29 atoms, 6×6×6 k-mesh, 10×10×10 k-mesh for the density of states, spin-polarised): 3.0 min on 16 vCPUs (AMD EPYC)."]}}